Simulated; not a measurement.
{"step": "NHN* → N2* + H*", "face": "Rh(211)", "about": "Part of a network of reactions for the thermal atomic layer deposition of Rh on itself. The slab was cut from the crystal at rev-vdW-DF2's lattice (a = 3.811 Å), and is 8.4 Å thick, with its lowest 50% of atoms held. It has (111) terraces three atoms wide, between (100) steps. In rev-vdW-DF2's tests of this slab with Cl, CO and an adatom, a finer k-mesh than the energies' moved an energy of adsorption by up to 0.02 eV (1.3%), a wider cell (where the site was the same) by 0.006 eV (0.4%), and more held layers by 0.03 eV (1.7%), where the percentages are of those energies' mean size. The clean slab has no moment in rev-vdW-DF2, but r²SCAN+rVV10 has a magnetic state that is 2 meV an atom lower, which isn't used.", "method": "Plane-wave PAW DFT in our DFT code. rev-vdW-DF2 made the structures and vibrations, from starts that learned potentials proposed, and r²SCAN+rVV10, optB88-vdW and RPBE are single points on those structures. optB88-vdW is close kin to rev-vdW-DF2, so their agreement shows little, and RPBE has no dispersion, so it binds large fragments too weakly. A star marks what is adsorbed. Each fragment is alone in its cell on a clean face, where a film that grows is crowded and rough. Energies are electronic, with no zero-point energy unless they say so. The slab is Rh72, with its lowest 36 atoms held, in a cell of 1.07 nm² by 25 Å, with a dipole correction. Its k-mesh is 2×2 shifted for structures and 3×3 for energies, which are extrapolated from a Gaussian smearing of 0.2 eV. Each energy had a search for lower electronic states. rev-vdW-DF2's also tested for a magnet, and the other methods have spin only where it found one. Wavenumbers are with the slab held still, so by the reduced mass the stretch of a bond to one of its atoms is too low, by up to about half where that atom is much the lighter. Reactants and products are each at their lowest found, and apart, from runs that aren't among those timed here. Atoms count as bonded within 1.22 times the sum of their covalent radii plus 0.1 Å, and hollows of different stacking aren't told apart.", "search": "The learned potential PET-MAD began 18 scans and 40 guesses with the bonds half made, and refined the lowest, which it also tried at 24 other places. Another learned potential climbed from 32 copies of the lowest tops. A second search began from a low pose of NHN* that DFT had relaxed, and DFT also tried pulling that apart. DFT tried 3 of the lowest paths, and a lower one may exist. Moves between sites and conformers are taken to be faster than the step. One calculator jumped between all these structures, which is the likely cause of any warning on its trajectory's energy.", "known_errors": ["Against 15 barriers of small molecules on Ru, Rh, Ir and NiAl, derived from measurements (three are those of functionals that match molecular beams, one of them RPBE), the mean absolute error was 0.41 eV (46% of the mean size) in rev-vdW-DF2, 0.50 (55%) in r²SCAN+rVV10, 0.35 (39%) in optB88-vdW and 0.16 (18%) in RPBE. On average rev-vdW-DF2 put the 7 from the gas 0.56 eV (77%) too low, the 5 splittings on the surface 0.29 eV (31%) too low and the 3 recombinations 0.28 eV (22%) too high. In rev-vdW-DF2, 29 differences between them of over 0.2 eV (0.87 on average) were 58% off, and 86% had the right sign. So rev-vdW-DF2 missed our pass mark (0.2 eV and 25%, with differences under 50% off and 85% right in sign). RPBE met it. Trends between faces are barely tested. No measured case had a halogen, a precursor or a large ligand, or was on Mo or a silicide.", "A random 162 steps were searched again on PET-MAD alone, about three times as hard and from another seed. In rev-vdW-DF2 its top was over 0.1 eV lower (about 14% of a typical barrier) in 24, and that much higher in 11. Only 10 of the lower ones were converged saddles that lead to the products, and those were at most 0.5 eV lower.", "As a test of the program alone, VASP made r²SCAN+rVV10 single points on the same structures for 1099 steps of smaller fragments without spin. Its barriers differed from our DFT code's by a mean 0.004 eV (0.6% of their mean size), and by at most 0.03."], "outcome": "The top is a saddle that was converged on DFT's forces, with a negative curvature along its mode. DFT relaxations from its two sides gave the structures before and after it. Those could stop at 0.05 eV/Å, so either may be a shelf and no true minimum.", "top_above_the_reactants_eV": {"rev-vdW-DF2": 0.88, "r²SCAN+rVV10": 0.97, "optB88-vdW": 0.84, "RPBE": 0.63, "range": "0.34 eV, 41% of their mean size (0.13 eV without RPBE)"}, "reaction_energy_eV": {"rev-vdW-DF2": -0.58, "r²SCAN+rVV10": -0.55, "optB88-vdW": -0.7, "RPBE": -1.15, "range": "0.60 eV, 81% of their mean size (0.15 eV without RPBE)", "signs": "agree"}, "rates": {"about": "By transition-state theory, at kT/h over the highest in free energy of the top and the two sides, with no tunnelling, diffusion or count of equivalent paths. Where two fragments meet, a constant is per site, and is to be multiplied by both coverages. The adsorbate's atoms vibrate harmonically on a rigid slab, with imaginary modes and those under 50 cm⁻¹ raised to that, which understates the entropy of what is loosely bound.", "°C": [200, 300, 400], "forward": {"rev-vdW-DF2_zero_point_change_to_the_top_eV": -0.21, "rev-vdW-DF2_prefactor_over_the_top_at_300_°C_per_s": "6.5e+13", "log10_rate_constant_per_s": {"rev-vdW-DF2": [6.6, 7.9, 8.9], "r²SCAN+rVV10": [5.6, 7.1, 8.2], "optB88-vdW": [7.0, 8.3, 9.2], "RPBE": [9.2, 10.1, 10.8], "range": [3.6, 3.0, 2.6], "range_without_RPBE": [1.4, 1.2, 1.0]}}, "backward": {"rev-vdW-DF2_zero_point_change_to_the_top_eV": -0.06, "rev-vdW-DF2_prefactor_over_the_top_at_300_°C_per_s": "9.0e+11", "log10_rate_constant_per_s": {"rev-vdW-DF2": [-2.9, -0.3, 1.5], "r²SCAN+rVV10": [-3.5, -0.8, 1.1], "optB88-vdW": [-3.8, -1.0, 0.9], "RPBE": [-6.3, -3.1, -0.9], "range": [3.4, 2.8, 2.4], "range_without_RPBE": [0.9, 0.7, 0.6]}}}, "in_rev-vdW-DF2": {"apart": {"NHN*": "N to 3 Rh; N to 2 Rh", "H*": "H to 2 Rh", "N2*": "N to 1 Rh"}, "along_the_path": {"before": {"eV_against_the_top_on_the_structures_mesh": -0.08, "parting_N2–H3_Å": 1.06, "bonded": "N to 2 Rh; N to 1 Rh"}, "top": {"eV_against_the_top_on_the_structures_mesh": 0.0, "parting_N2–H3_Å": 1.21, "bonded": "N to 2 Rh; N to 1 Rh; H to 1 Rh"}, "after": {"eV_against_the_top_on_the_structures_mesh": -1.12, "parting_N2–H3_Å": 2.7, "bonded": "N to 1 Rh (×2); H to 2 Rh"}}, "at_the_top": {"bonds_to_the_slab_Å": {"N1–Rh(s)": [1.91, 2.22], "N2–Rh(s)": [2.22], "H3–Rh(s)": [1.98]}, "own_bonds_Å": {"N1–N2": 1.22, "N2–H3": 1.21}, "bader_charge_e": -0.39, "bader_charges_e": {"N1": -0.33, "N2": -0.31, "H3": 0.26}, "work_function_eV": {"clean": 5.15, "with_it": 5.28}, "d_band_centre_of_the_bonded_atoms_when_clean_eV": -1.69, "largest_move_of_a_slab_atom_Å": 0.14, "wavenumbers_cm-1": "656i 138 179 224 316 419 870 1068 1538", "structure_Å": "N1 0.00 0.00 1.33; N2 -0.21 1.20 1.43; H3 0.24 1.89 0.55; Rh(s) -1.78 0.42 0.07; Rh(s) 0.50 -1.35 0.07; Rh(s) -0.27 2.11 -1.35"}}, "run_times": ["a search for a fragment's poses with the learned potential PET-MAD (75 atoms): 246 s on 16 vCPUs (Intel Xeon).", "a search for a step's saddles with the learned potential PET-MAD, 2 runs (75 atoms): 742 to 982 s each on 16 vCPUs (AMD EPYC, Intel Xeon).", "rev-vdW-DF2 search for a saddle and its ends in our DFT code, with the learned potential PET-MAD choosing the steps, 3 runs (75 atoms): 1,534 to 2,151 s each on 16 vCPUs (Intel Xeon).", "rev-vdW-DF2 relaxation of a slab in our DFT code (72 atoms): 34 s on 16 vCPUs (AMD EPYC).", "rev-vdW-DF2 single point on a slab in our DFT code, with a search for lower electronic states, 3 runs (72 to 75 atoms): 25 to 363 s each on 16 vCPUs (AMD EPYC).", "r²SCAN+rVV10 single point on a slab in our DFT code, with a search for lower electronic states, 2 runs (72 to 75 atoms): 122 to 181 s each on 16 vCPUs (AMD EPYC).", "optB88-vdW single point on a slab in our DFT code, with a search for lower electronic states, 2 runs (72 to 75 atoms): 38 to 41 s each on 16 vCPUs (AMD EPYC).", "RPBE single point on a slab in our DFT code, with a search for lower electronic states, 2 runs (72 to 75 atoms): 29 to 69 s each on 16 vCPUs (AMD EPYC).", "searches for saddles and their ends with a learned potential, and not DFT (75 atoms): 32 s on one shared H100.", "rev-vdW-DF2 force constants of an adsorbate by finite differences in our DFT code (75 atoms): 447 s on 16 vCPUs (Intel Xeon)."]}